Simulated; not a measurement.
{"formula": "Sr5Bi2Te2S6", "space_group": "P-3m1", "property": "Seebeck coefficient against doping and temperature", "of": {"carriers": "electrons"}, "method": {"name": "Boltzmann equation at a constant relaxation time, on r²SCAN's bands with spin–orbit coupling and without rVV10", "program": "The DFT code and BoltzTraP2 26.3.1", "known_error": "In our tests on 18 doped crystals with gaps under 1 eV in r²SCAN, it missed 76 measured coefficients by 24 μV/K in the median, and nine in ten by under 100. Our checks add no k-points between the lines that a note describes, so a value can occasionally be off by several times what they show, above all where many bands cross near an edge, as in a supercell."}, "notes": ["The undoped values hang on the gap, and the coefficient above all on the assumption that electrons and holes have the same relaxation time. At 300 K they hold only for a perfect crystal, since a real one's defects can outnumber so few carriers.", "Each mass is that of one parabolic band with as many electrons and the same conductivity or Seebeck coefficient. Those are of the electrons alone, and count the undoped crystal's own among them.", "While one sign of carrier conducts, the coefficient depends on how the relaxation time changes with energy, and not on its length. The second set of values has scattering in proportion to the density of states, which in doped crystals missed measurements by more, nearly always falling short, and sometimes had the wrong sign.", "Doping only moves the Fermi level in the static crystal's bands, which is crude at 10²¹ per cm³. Phonon drag and polarons are left out, and whether the crystal can be so doped or so heated isn't calculated.", "The remaining notes are on the crystal's structure and ground state.", "The ground state's two gaps alone don't show whether spin–orbit coupling has inverted the bands.", "Without spin–orbit coupling, the gap in r²SCAN+rVV10 of a compound of Pb, Bi or Po can be far wider than the real one, as it is in PbTe and Bi₂Te₃.", "With spin–orbit coupling a gap in r²SCAN+rVV10 is usually too narrow, unless the bands are inverted, so it needn't be nearer the real one than the gap without."], "caution": "Some of these results are doubtful; see the notes after them.", "values": {"net_doping_per_cm3": [1e+18, 1e+19, 1e+20, 1e+21], "seebeck_coefficient_microvolt_per_K": {"300 K": [-300, -107, -38, null], "600 K": [-354, -173, -68, null], "900 K": [-253, -225, -102, null]}, "seebeck_coefficient_with_scattering_by_density_of_states_microvolt_per_K": {"300 K": [-289, -91, 30, null], "600 K": [-332, -136, 26, null], "900 K": [-278, -171, 0, null]}, "seebeck_coefficient_by_axis_microvolt_per_K": {"a": {"300 K": [-300, -107, -38, null], "600 K": [-354, -173, -68, null], "900 K": [-253, -225, -102, null]}, "c": {"300 K": [-193, 19, null, null], "600 K": [-218, -49, null, null], "900 K": [null, null, null, null]}}, "conductivity_over_relaxation_time_1e18_per_ohm_m_s": {"300 K": [0.14, 1.3, 5.7, null], "600 K": [0.12, 1.1, 5.5, null], "900 K": [0.22, 0.88, 5.1, null]}, "conductivity_over_relaxation_time_by_axis_1e18_per_ohm_m_s": {"a": {"300 K": [0.22, 2.0, 8.6, null], "600 K": [0.19, 1.6, 8.3, null], "900 K": [0.34, 1.3, 7.7, null]}, "c": {"300 K": [8.5e-05, 0.00025, null, null], "600 K": [3.4e-05, 0.00016, null, null], "900 K": [null, null, null, null]}}, "undoped_seebeck_coefficient_microvolt_per_K": {"300 K": -468, "600 K": -279, "900 K": -208}, "undoped_seebeck_coefficient_with_scattering_by_density_of_states_microvolt_per_K": {"300 K": -736, "600 K": -409, "900 K": -281}, "undoped_seebeck_coefficient_by_axis_microvolt_per_K": {"a": {"300 K": -468, "600 K": -279, "900 K": -208}, "c": {"300 K": 181, "600 K": null, "900 K": null}}, "undoped_conductivity_over_relaxation_time_1e18_per_ohm_m_s": {"300 K": 0.00014, "600 K": 0.028, "900 K": 0.18}, "undoped_conductivity_over_relaxation_time_by_axis_1e18_per_ohm_m_s": {"a": {"300 K": 0.00021, "600 K": 0.042, "900 K": 0.27}, "c": {"300 K": 1.8e-07, "600 K": 1.3e-05, "900 K": null}}, "undoped_carriers_of_each_sign_per_cm3": {"300 K": 750000000000000.0, "600 K": 1.8e+17, "900 K": 1.6e+18}, "fermi_level_above_the_conduction_band_bottom_eV": {"300 K": [-0.04, 0.05, 0.27, null], "600 K": [-0.12, 0.02, 0.25, null], "900 K": [-0.17, -0.04, 0.22, null]}, "conductivity_mass_in_electron_masses": {"300 K": [0.2, 0.21, 0.49, null], "600 K": [0.24, 0.26, 0.51, null], "900 K": [0.31, 0.33, 0.55, null]}, "seebeck_mass_in_electron_masses": {"300 K": [0.22, 0.18, 0.28, null], "600 K": [0.18, 0.18, 0.25, null], "900 K": [0.19, 0.2, 0.26, null]}, "highest_power_factor_over_relaxation_time_1e10_W_per_m_K2_s": {"300 K": 1.9, "600 K": 3.3, "900 K": 5.4}, "doping_at_that_power_factor_per_cm3": {"300 K": 4e+18, "600 K": 1e+19, "900 K": 2e+20}, "seebeck_coefficient_at_that_power_factor_microvolt_per_K": {"300 K": -175, "600 K": -176, "900 K": -84}, "with_a_coefficient_of_at_least_100_microvolt_per_K": {"highest_power_factor_over_relaxation_time_1e10_W_per_m_K2_s": {"900 K": 5.3}, "doping_at_that_power_factor_per_cm3": {"900 K": 1e+20}, "seebeck_coefficient_at_that_power_factor_microvolt_per_K": {"900 K": -101}}, "gap_of_these_bands_eV": 0.48}, "structure": {"cell": {"a": 4.259, "c": 27.577}, "sites": [["Sr", "1a", 0, 0, 0], ["Sr", "2d", "1/3", "2/3", 0.1258], ["Sr", "2d", "1/3", "2/3", 0.7483], ["Bi", "2c", 0, 0, 0.3782], ["Te", "2d", "1/3", "2/3", 0.5577], ["S", "2c", 0, 0, 0.1887], ["S", "2d", "1/3", "2/3", 0.3132], ["S", "2d", "1/3", "2/3", 0.9371]], "relaxed_in": "r²SCAN+rVV10", "starting_structure": "a calculated one, made by putting other elements into a structure from the Materials Project or the Crystallography Open Database and relaxing it with the learned potential PET-OMat"}, "ground_state": {"method": "r²SCAN+rVV10", "program": "dft", "energy_above_hull_meV_per_atom": 9, "magnetic_order": "none"}, "notes_on_the_results": {"notes": ["The undoped crystal's own electrons and holes change the coefficient by 10 μV/K or more up to 10¹⁸ per cm³ at 600 K and up to 10¹⁸ at 900 K, and the second set's often at heavier doping and lower temperature too. Those values hang on the gap, and on giving electrons and holes the same relaxation time. r²SCAN usually makes a gap too narrow. HSE06 gives these bands a gap of 0.61 eV.", "The bands have a gap of 0.48 eV, against a gap of 1.39 eV without spin–orbit coupling.", "The sums count the calculated bands' states within 1.2 eV of the band edges, with BoltzTraP2's limit on the Fermi function's argument (fd._FD_XMAX) set to 60. For the second set, our script finds the mean squared velocity at each energy in bins of 0.005 meV, on up to eight randomly shifted k-meshes.", "BoltzTraP2 interpolated the bands from 180 k-points that symmetry leaves distinct, and misses further points near the edges by about 2 meV. The crystal's lattice planes lie up to 27.6 Å apart, so each k-point near a band edge was put on a line of 16 across the zone, at right angles to those planes. As a check, the sums were repeated with lines of half as many, and with a Fourier series that is smoother from one line to the next, each time with other random shifts. That changes the given tables of Seebeck coefficients and conductivities by 5% or less, with a coefficient's size taken as at least 86 μV/K and at most 500. Any that it changes by over 5%, or doesn't give, is null, as is an axis's coefficient wherever its conductivity is. So is any mass or power factor that rests on one, or itself changes by over 10%, or whose best doping isn't settled.", "A Seebeck coefficient is also null where the Fermi level would lie over 0.5 eV beyond the gap, which wasn't calculated.", "The values without an axis are for grains of all orientations side by side. It can conduct under 5% as well along c as it does at best, so the coefficient there is of little use, and a few carriers of the other sign can set it.", "The highest power factor is sought among the dopings of 10¹⁷ to 10²¹ per cm³ that give the coefficient the carriers' own sign, and leave the Fermi level within 0.5 eV of the gap. At 900 K its coefficient is under 100 μV/K in size, so the carriers' own conduction of heat would leave a poor thermoelectric."]}, "run_times": {"this_property": ["r²SCAN single point, 2 runs (15 atoms): 8 s (27 k-points) and 19 s (144 k-points) on 4 vCPUs (AMD EPYC).", "r²SCAN single point with band energies, 2 runs (15 atoms, 27 k-points): 11 s (bands at 6 k-points) and 18 s (bands at 26 k-points) on 4 vCPUs (AMD EPYC).", "r²SCAN+SOC single point with band energies (15 atoms, 27 k-points, bands at 19 k-points): 24 s on 16 vCPUs (AMD EPYC).", "r²SCAN+SOC single point with band energies, 2 runs (15 atoms, 27 k-points): 26 s (bands at 5 k-points) and 96 s (bands at 27 k-points) on 4 vCPUs (Intel Xeon 6975P-C).", "r²SCAN+SOC single point with band energies (15 atoms, 27 k-points, bands at 159 k-points): 2.9 min on 16 vCPUs (Intel Xeon).", "BoltzTraP2, band interpolation and Boltzmann transport, 3 runs (15 atoms, 6 bands): from 6 s (96 irreducible k-points) to 27 s (180 irreducible k-points) on 4 vCPUs (AMD EPYC), summing to 58 s.", "Together these used 68 vCPU-minutes."]}}